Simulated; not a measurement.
{"formula": "ScGeTaO6", "space_group": "P4_2nm", "property": "lattice thermal conductivity", "of": {"temperature_K": 600}, "method": {"name": "the phonons' Boltzmann equation with three-phonon, four-phonon and isotope scattering, and wave-like tunnelling between branches, on forces from r²SCAN", "program": "The DFT code, phono3py 4.13 and FourPhonon 1.3, with our own scripts for the force constants", "known_error": "In our test of r²SCAN near 300 K on 7 crystals with such strongly damped phonons, it was typically a factor of 1.4 from the measured value, and mostly too low."}, "notes": ["The crystal is taken as perfectly ordered, and any mixing of its elements on one kind of site, as in a solid solution, would usually lower the conductivity, and greatly if their masses differ widely.", "The conductivity is a mean over directions, for the perfect lattice as it is at 0 K, whether or not that survives to this temperature.", "The force constants were fitted to the forces in 78 randomly displaced supercells, with Born charges found by perturbation theory with r²SCAN.", "The strongest bonds set the cubic forces' share, which says little of a loosely held atom.", "The carriers' medians are weighted by the heat that each mode carries, and that of the free path needn't be the product of the other two. These medians follow whichever modes still carry the heat, so more scattering can raise them.", "Branches are counted from the lowest at each wavevector.", "The phonons' mesh has 405 wavevectors, and a listed mode's share of the heat is that of all its equivalent wavevectors together. The modes nearest Γ also stand for the longer waves that the mesh misses, so their shares, and those of the lowest frequencies, depend on the mesh.", "Tunnelling between branches is in the conductivity, and is left out of the shares of the heat and of the medians.", "Wavevectors q are in the reciprocal axes of the conventional cell.", "The values leave out spin–orbit coupling.", "The remaining notes are on the crystal's structure and ground state.", "The gap in r²SCAN is typically 20 to 30% too narrow, by our tests."], "caution": "Some of these results are doubtful; see the notes after them.", "values": {"conductivity_W_per_m_K": 5.2, "conductivity_by_axis_W_per_m_K": {"a": 5.4, "b": 5.4, "c": 4.6}, "isotopically_pure_conductivity_W_per_m_K": 5.2, "conductivity_in_100_nm_grains_W_per_m_K": 4.0, "conductivity_by_axis_within_one_100_nm_grain_W_per_m_K": {"a": 4.3, "b": 4.3, "c": 3.4}, "frequency_below_which_heat_is_carried_in_100_nm_grains_cm-1": {"50%": 91, "90%": 310}, "percent_of_heat_by_the_lowest_three_branches_in_100_nm_grains": 58, "lattice_thermal_diffusivity_mm2_per_s": 1.5, "isochoric_heat_capacity_MJ_per_m3_K": 3.46, "heat_carriers": {"median_free_path_nm": 18, "median_speed_km_per_s": 3.3, "median_lifetime_ps": 4.8, "percent_of_heat_capacity_that_carries_half_the_heat": 0.68}, "frequency_below_which_heat_is_carried_cm-1": {"50%": 78, "90%": 263}, "percent_of_heat_by_frequency_cm-1": {"0 to 50": 25, "50 to 100": 42, "100 to 150": 14, "150 to 200": 4, "200 to 250": 3, "250 to 300": 3, "300 to 350": 2, "350 to 400": 1, "over 400": 4}, "percent_of_heat_by_branch": {"1": 32, "2": 20, "3": 17, "4": 4, "5": 7, "6": 1, "7 to 54": 20}, "modes_that_carry_the_most_heat": [{"branch": 1, "at": "q = (1/9, 0, 0)", "equivalent_wavevectors": 4, "frequency_cm-1": 32, "speed_km_per_s": 3.8, "lifetime_ps": 45, "percent_of_heat": 6.1}, {"branch": 3, "at": "q = (0, 0, 1/5)", "equivalent_wavevectors": 2, "frequency_cm-1": 62, "speed_km_per_s": 8.3, "lifetime_ps": 17, "percent_of_heat": 4.8}, {"branch": 1, "at": "q = (1/9, 0, 1/5)", "equivalent_wavevectors": 8, "frequency_cm-1": 44, "speed_km_per_s": 3.9, "lifetime_ps": 18, "percent_of_heat": 4.0}, {"branch": 3, "at": "q = (1/9, 0, 0)", "equivalent_wavevectors": 4, "frequency_cm-1": 53, "speed_km_per_s": 6.4, "lifetime_ps": 10, "percent_of_heat": 3.9}, {"branch": 1, "at": "q = (1/9, 1/9, 0)", "equivalent_wavevectors": 4, "frequency_cm-1": 32, "speed_km_per_s": 2.7, "lifetime_ps": 56, "percent_of_heat": 3.3}, {"branch": 1, "at": "q = (1/9, 1/9, 1/5)", "equivalent_wavevectors": 8, "frequency_cm-1": 42, "speed_km_per_s": 3.0, "lifetime_ps": 22, "percent_of_heat": 2.8}, {"branch": 2, "at": "q = (1/9, 1/9, 0)", "equivalent_wavevectors": 4, "frequency_cm-1": 44, "speed_km_per_s": 3.6, "lifetime_ps": 24, "percent_of_heat": 2.5}, {"branch": 1, "at": "q = (2/9, 1/9, 1/5)", "equivalent_wavevectors": 16, "frequency_cm-1": 65, "speed_km_per_s": 3.8, "lifetime_ps": 7.3, "percent_of_heat": 2.4}], "heat_capacity_weighted_anharmonic_linewidth_percent_of_frequency": 4.0, "cubic_forces_at_classical_thermal_displacements_percent_of_harmonic": 19, "four_phonon_percent_of_heat_carrying_phonons_scattering": 8, "tunnelling_percent_of_conductivity": 17}, "structure": {"cell": {"a": 4.649, "c": 9.135}, "sites": [["Sc", "2a", 0, 0, 0], ["Ge", "2a", 0, 0, 0.3303], ["Ta", "2a", 0, 0, 0.6673], ["O", "4c", 0.1836, 0.1836, 0.4898], ["O", "4c", 0.1962, 0.1962, 0.178], ["O", "4c", 0.208, 0.208, 0.8192]], "relaxed_in": "r²SCAN", "starting_structure": "a calculated one from the Alexandria database"}, "ground_state": {"method": "r²SCAN", "program": "dft", "energy_above_hull_meV_per_atom": 57, "magnetic_order": "none"}, "notes_on_the_results": {"notes": ["The conductivity would be 7% higher without four-phonon scattering, and unchanged in the relaxation-time approximation.", "Our own correction for the longest sound waves, which phono3py's mesh samples poorly, gives 13% of the conductivity.", "The grains' walls are taken to scatter every phonon. The conductivity in grains includes 0.88 W/(m K) of tunnelling, which was calculated again with the walls' scattering added to the modes' widths. The values by axis within one grain include tunnelling.", "Tunnelling isn't calculated again for the mean values without four-phonon scattering and with one isotope of each element, but is held at 0.87 W/(m K).", "By the fitted force constants, the lowest optical mode at Γ is 82 cm⁻¹, moving the atoms mostly perpendicular to c, with 76% of its kinetic energy on Ta and 10% on Sc; and the lowest mode of the waves that double the cell, at Z, is 57 cm⁻¹, moving the atoms mostly perpendicular to c, with 58% of its kinetic energy on Ta, 19% on Ge and 15% on O. A mode can be low because its atoms are heavy, so these shares needn't show which atom is held most loosely.", "At 600 K its phonons are strongly damped. Heat then also shifts their frequencies, which is left out, and can change the value by a third or more.", "A separate calculation of its harmonic spectrum, by frozen waves, found no imaginary mode at its own wavevectors."]}, "run_times": {"this_property": ["Drawing of randomly displaced supercells: 2 s on 4 vCPUs (AMD EPYC).", "r²SCAN single point, 22 runs: from 17 s to 24 s (both of those: 54 atoms, 2×2×2 k-mesh) on 4 vCPUs (AMD EPYC), summing to 7.7 min.", "r²SCAN single point, 60 runs: from 9 s (90 atoms, 3 k-points) to 30 s (90 atoms, 8 k-points) on 16 vCPUs (AMD EPYC), summing to 15 min.", "r²SCAN DFPT permittivity and Born charges with their ground state (18 atoms, 64 k-points, further k-points of its own for the field's response): 15 s on 16 vCPUs (AMD EPYC).", "phono3py and FourPhonon, phonon Boltzmann transport with three-phonon scattering and randomly sampled four-phonon processes, after a fit of force constants to given forces (18 atoms, 405 three-phonon q-points): 2.9 min on 16 vCPUs (AMD EPYC).", "Together these used 5.2 vCPU-hours."]}}